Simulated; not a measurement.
{"formula": "Sr2ZnRhO6", "space_group": "I4/m", "property": "band gap", "method": {"name": "HSE06, without phonons or spin–orbit coupling", "program": "dft", "known_error": "In our one test on a magnet of a 4d or 5d metal HSE06's gap was about 2 eV wider than the measured one, and in 44 magnetic insulators of 3d metals it missed by 0.7 eV on average."}, "notes": ["Whether the gap is direct is judged in the zone of the magnetic cell, which is twice as large as the crystal's primitive cell and folds its bands.", "The remaining notes are on the crystal's structure and ground state.", "r²SCAN can choose the wrong magnetic order, or give one to a crystal that really has none."], "caution": "Some of these results are doubtful; see the notes after them.", "structure": {"cell": {"a": 5.522, "c": 8.014}, "sites": [["Sr", "4d", 0, 0.5, 0.25], ["Zn", "2a", 0, 0, 0], ["Rh", "2b", 0, 0, 0.5], ["O", "4e", 0, 0, 0.2591], ["O", "8h", 0.2153, 0.2998, 0]], "relaxed_in": "r²SCAN", "starting_structure": "a calculated one from the Open Quantum Materials Database"}, "values": {"band_gap_eV": 1.27, "gap_type": "direct", "least_direct_gap_eV": 1.27}, "ground_state": {"method": "r²SCAN", "program": "dft", "energy_above_hull_meV_per_atom": 0, "band_gap_eV": 0.47, "magnetic_order": "antiferromagnetic"}, "notes_on_the_results": {"notes": ["HSE06 can hold up moments and open a false gap in a compound of a 4d or 5d metal that is really a metal, as many ruthenates and molybdates are.", "The remaining notes are on the crystal's structure and ground state.", "The crystal's relaxation began in space group P-1 with 10 atoms in the primitive cell, and ended within 0.03 Å of the higher symmetry of space group I4/m.", "The ground state leaves out spin–orbit coupling, which is strong on Rh, and can change or remove the moments, and with them the order and any gap."]}, "run_times": {"this_property": ["HSE06 single point with band energies (20 atoms, 32 k-points, bands at 2 k-points, spin-polarised): 81 s on 16 vCPUs (Intel Xeon)."]}}